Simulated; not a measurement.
{"formula": "PuBr3", "space_group": "C2/m", "property": "a calculation that gave no result", "of": {"calculation": "the dielectric response"}, "method": {"name": "the dielectric response, for the crystal as relaxed in r²SCAN+rVV10", "program": "dft"}, "notes": ["Perturbation theory here doesn't take r²SCAN+rVV10 with spin. So this calculation moves atoms for the vibrations and the Born charges, and takes the electronic permittivity from HSE06, or failing that from PBEsol. It also repeats the whole in PBEsol, for comparison.", "The remaining notes are on the crystal's structure and ground state.", "A partly filled 5f shell has several states in r²SCAN, and a calculation can end in one that is up to 0.1 eV per atom above the lowest, with another gap and another ranking of the magnetic orders.", "r²SCAN puts the filled 5f levels of plutonium too high and the empty ones too low, so the real gap may be much wider than r²SCAN's, as it was by 1.5 to 2 eV in our tests of three dioxides.", "r²SCAN+rVV10 can choose the wrong magnetic order, or give one to a crystal that really has none."], "caution": "The crystal's structure or ground state is in some doubt; see the notes after the results.", "structure": {"cell": {"a": 12.681, "b": 4.083, "c": 9.132, "beta": 90.47}, "sites": [["Pu", "4i", 0.2405, 0, 0.2483], ["Br", "4i", 0.1454, 0, 0.5661], ["Br", "4i", 0.1461, 0, 0.9335], ["Br", "4i", 0.4211, 0, 0.7497]], "relaxed_in": "r²SCAN+rVV10", "starting_structure": "a calculated one from the Materials Project"}, "ground_state": {"method": "r²SCAN+rVV10", "program": "dft", "energy_above_hull_meV_per_atom": 0, "magnetic_order": "ferromagnetic", "kind_of_order_is_decided_in_this_method": false}, "notes_on_the_results": {"notes": ["The electrons settled in another state.", "The remaining notes are on the crystal's structure and ground state.", "The ground state's moments on plutonium are the spins alone, without the orbital moments that spin–orbit coupling brings. The real moments on plutonium, and their order, may be quite different, or they may vanish.", "The magnetic order is undecided, since the lowest states are too close to rank with confidence.", "The gap depends on the order: in r²SCAN+rVV10 and on the same k-points, another state, with opposed spins and no net moment, has a gap that is 0.05 eV wider."]}, "run_times": {"this_calculation": ["r²SCAN+rVV10 single point with Berry-phase polarisation (8 atoms, 324 k-points, spin-polarised): 1.9 min on 16 vCPUs (Intel Xeon)."]}}